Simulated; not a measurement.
{"formula": "C10H9ClN4OS", "space_group": "P-1", "property": "electric field gradients and quadrupole couplings", "method": {"name": "r²SCAN+rVV10", "program": "dft", "known_error": "In our tests on 74 crystals, 83 quadrupole couplings of various elements lay typically 10% from the measured ones, and within 25% four times in five, though small ones can be far off."}, "notes": ["The gradients are for atoms at rest. Vzz is the tensor's principal value of largest size. A coupling is the size of eQVzz/h, for the isotope's tabulated quadrupole moment Q (Stone, IAEA, INDC(NDS)-0833, 2021). A site's number counts its element's sites in the structure's order.", "Our tests had no ²H, and no ¹⁴N in a molecule. Where water or a CH₃, NH₃ or NH₄ group turns, a measured coupling is an average, and can be far smaller.", "The remaining notes are on the crystal's structure and ground state.", "In a crystal of molecules, the gap in r²SCAN+rVV10 was typically 35 to 45% narrower than by G₀W₀ in our tests."], "caution": "Some of these results are doubtful; see the notes after them.", "values": {"sites": {"C1": {"Vzz_1e21_V_per_m2": 2.54, "asymmetry": 0.26}, "C2": {"Vzz_1e21_V_per_m2": -1.22, "asymmetry": 0.82}, "C3": {"Vzz_1e21_V_per_m2": 2.61, "asymmetry": 0.52}, "C4": {"Vzz_1e21_V_per_m2": -2.73, "asymmetry": 0.68}, "C5": {"Vzz_1e21_V_per_m2": 2.75, "asymmetry": 0.11}, "C6": {"Vzz_1e21_V_per_m2": 1.77, "asymmetry": 0.81}, "C7": {"Vzz_1e21_V_per_m2": -3.58, "asymmetry": 0.82}, "C8": {"Vzz_1e21_V_per_m2": 3.06, "asymmetry": 0.03}, "C9": {"Vzz_1e21_V_per_m2": 2.6, "asymmetry": 0.26}, "C10": {"Vzz_1e21_V_per_m2": -1.89, "asymmetry": 0.29}, "H1": {"Vzz_1e21_V_per_m2": 3.31, "asymmetry": 0.18, "isotope": "2H", "quadrupole_coupling_size_MHz": 0.229, "highest_NQR_line_MHz": 0.182}, "H2": {"Vzz_1e21_V_per_m2": 2.67, "asymmetry": 0.02, "isotope": "2H", "quadrupole_coupling_size_MHz": 0.184, "highest_NQR_line_MHz": 0.139}, "H3": {"Vzz_1e21_V_per_m2": 2.88, "asymmetry": 0.07, "isotope": "2H", "quadrupole_coupling_size_MHz": 0.199, "highest_NQR_line_MHz": 0.153}, "H4": {"Vzz_1e21_V_per_m2": 2.71, "asymmetry": 0.02, "isotope": "2H", "quadrupole_coupling_size_MHz": 0.187, "highest_NQR_line_MHz": 0.141}, "H5": {"Vzz_1e21_V_per_m2": 3.36, "asymmetry": 0.18, "isotope": "2H", "quadrupole_coupling_size_MHz": 0.233, "highest_NQR_line_MHz": 0.185}, "H6": {"Vzz_1e21_V_per_m2": 2.88, "asymmetry": 0.07, "isotope": "2H", "quadrupole_coupling_size_MHz": 0.199, "highest_NQR_line_MHz": 0.152}, "H7": {"Vzz_1e21_V_per_m2": 2.83, "asymmetry": 0.06, "isotope": "2H", "quadrupole_coupling_size_MHz": 0.195, "highest_NQR_line_MHz": 0.149}, "H8": {"Vzz_1e21_V_per_m2": 2.95, "asymmetry": 0.19, "isotope": "2H", "quadrupole_coupling_size_MHz": 0.204, "highest_NQR_line_MHz": 0.163}, "H9": {"Vzz_1e21_V_per_m2": 2.95, "asymmetry": 0.06, "isotope": "2H", "quadrupole_coupling_size_MHz": 0.204, "highest_NQR_line_MHz": 0.156}, "O": {"Vzz_1e21_V_per_m2": -14.7, "asymmetry": 0.37, "isotope": "17O", "quadrupole_coupling_size_MHz": 9.11, "highest_NQR_line_MHz": 2.67}, "N1": {"Vzz_1e21_V_per_m2": -11.0, "asymmetry": 0.96, "isotope": "14N", "quadrupole_coupling_size_MHz": 5.44, "highest_NQR_line_MHz": 5.39}, "N2": {"Vzz_1e21_V_per_m2": -6.79, "asymmetry": 0.63, "isotope": "14N", "quadrupole_coupling_size_MHz": 3.36, "highest_NQR_line_MHz": 3.04}, "N3": {"Vzz_1e21_V_per_m2": -11.3, "asymmetry": 0.18, "isotope": "14N", "quadrupole_coupling_size_MHz": 5.61, "highest_NQR_line_MHz": 4.46}, "N4": {"Vzz_1e21_V_per_m2": -6.78, "asymmetry": 0.91, "isotope": "14N", "quadrupole_coupling_size_MHz": 3.35, "highest_NQR_line_MHz": 3.28}, "S": {"Vzz_1e21_V_per_m2": 20.7, "asymmetry": 0.79, "isotope": "33S", "quadrupole_coupling_size_MHz": 34.7, "highest_NQR_line_MHz": 19.1}, "Cl": {"Vzz_1e21_V_per_m2": 34.4, "asymmetry": 0.1, "Vzz_axis": "towards a neighbouring C", "isotope": "35Cl", "quadrupole_coupling_size_MHz": 67.9, "highest_NQR_line_MHz": 34.0}}}, "structure": {"cell": {"a": 6.751, "b": 7.017, "c": 11.895, "alpha": 83.33, "beta": 85.84, "gamma": 74.82}, "sites": [["C", "2i", 0.0138, 0.2019, 0.1065], ["C", "2i", 0.042, 0.3145, 0.7831], ["C", "2i", 0.0504, 0.8567, 0.1768], ["C", "2i", 0.0655, 0.2718, 0.5735], ["C", "2i", 0.0727, 0.9537, 0.8539], ["C", "2i", 0.1649, 0.2918, 0.6737], ["C", "2i", 0.2265, 0.1659, 0.0982], ["C", "2i", 0.2628, 0.8255, 0.168], ["C", "2i", 0.3522, 0.9792, 0.1289], ["C", "2i", 0.3962, 0.2508, 0.4721], ["H", "2i", 0.0295, 0.8036, 0.6021], ["H", "2i", 0.0814, 0.5493, 0.228], ["H", "2i", 0.0825, 0.6519, 0.9184], ["H", "2i", 0.1434, 0.3341, 0.8459], ["H", "2i", 0.2048, 0.1534, 0.3269], ["H", "2i", 0.2387, 0.9251, 0.8479], ["H", "2i", 0.3611, 0.68, 0.1928], ["H", "2i", 0.3867, 0.719, 0.4253], ["H", "2i", 0.5175, 0.9532, 0.1224], ["O", "2i", 0.1169, 0.7252, 0.4314], ["N", "2i", 0.1009, 0.2427, 0.3771], ["N", "2i", 0.1926, 0.2492, 0.4764], ["N", "2i", 0.3561, 0.2968, 0.6709], ["N", "2i", 0.4632, 0.2779, 0.5726], ["S", "2i", 0.453, 0.7778, 0.6449], ["Cl", "2i", 0.3388, 0.3589, 0.0495]], "relaxed_in": "r²SCAN+rVV10", "starting_structure": "a measured one from the Crystallography Open Database"}, "ground_state": {"method": "r²SCAN+rVV10", "program": "dft", "energy_above_hull_meV_per_atom": 299, "magnetic_order": "none"}, "notes_on_the_results": {"notes": ["By Löwdin's projections, Cl's p orbital along the axis of Vzz holds 1.28 electrons, and the two across it 1.93 each on average. These counts move charge from anions to cations, so they compare only between sites with like neighbours, and to about 0.03 electron. In our tests such counts followed large changes of a gradient, but not always those of about 10%.", "Where the asymmetry is near 1, Vzz's sign and axis say little.", "The remaining notes are on the crystal's structure and ground state.", "Its volume ends 6% smaller than in the measured structure from which it began. The calculation leaves out thermal and zero-point expansion."]}, "run_times": {"this_property": ["r²SCAN+rVV10 single point with electric field gradients (52 atoms, 90 k-points): 27 s on 16 vCPUs (AMD EPYC).", "r²SCAN+rVV10 single point (52 atoms, 90 k-points): 36 s on 16 vCPUs (AMD EPYC).", "Together these used 17 vCPU-minutes."]}}